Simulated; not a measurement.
{"reaction": "SiCl3(NHMe) → SiCl3 + NHMe", "what": "Loss of NHMe from trichloro(methylamino)silane as a radical, in the gas", "ligands": {"NHMe": "methylamido"}, "about": "Each species is calculated as one uncharged molecule in vacuum, in its lowest form found, whatever its form in a real solid, liquid or vapour. Molecules are chosen to fill series, and some have never been made.", "series": ["Loss of NHMe from MCl3(NHMe) as a radical, in the gas", "Loss of X from SiCl3X as a radical, in the gas", "Loss of NHMe from Si(NHMe)Z3 as a radical, in the gas"], "method": {"program": "The DFT code, in Gaussian basis sets, with all electrons and scalar relativity (X2C).", "structures": "Shapes, conformers and spins were searched with the learned potential OrbMol-v2. The lowest few of each spin were then relaxed in PBE0-D3(BJ), which also gave the harmonic vibrations. That used x2c-TZVPPall on C and H, and the energies' basis on other atoms.", "energies": "Single points on those structures, each with a search for lower electronic states, in x2c-TZVPPall (quadruple zeta from K on) with added diffuse functions, and with no counterpoise correction. Open shells are unrestricted, and so is a singlet where that lowers it. Each species has the spin that is lowest in ωB97M-V, which is the main method. ωB97M(2) is a double hybrid.", "CCSD(T)": "On restricted Hartree–Fock orbitals, in x2c-TZVPPall, plus MP2's change on going to x2c-QZVPPall with added diffuse functions. Hf to Hg instead have cc-pwCVTZ-PP and cc-pwCVQZ-PP, with core potentials. The valence is correlated, with any shells just under it, and the rest is frozen. It isn't extrapolated to a complete basis.", "thermal_terms": "An ideal gas at 1 bar, of rigid rotors with PBE0-D3(BJ)'s unscaled harmonic vibrations. The entropy of modes under about 100 cm⁻¹ is damped by Grimme's formula. Only one conformer counts, so entropies and free energies of floppy molecules are rough. All the methods share these terms, and the spin–orbit shift.", "charges_and_bond_orders": "Intrinsic charges and spin populations come from the DFT code's own form of intrinsic atomic orbitals, and bond orders are Wiberg–Mayer indices in similar orbitals.", "spin_orbit_coupling": "Only degenerate radicals' first-order lowering is counted, from their PBE0 orbitals, or for a free atom from the DFT code's built-in PBE atom."}, "check_against_measurements": "This reaction counts as unchecked, as the check had too few cases like it. On 36 measured main-group bond enthalpies (nearly all to H, halogens or alkyls, and none of them to Ga or In), ωB97M-V is off by a mean of 10 kJ/mol (3.1%), and passes the marks that were set beforehand.", "check_of_the_search": "Of 139 random reactions that were searched again, with 2.5 times the effort and other random starts, 0 of 263 species and 2 of 32 saddles came out over 4 kJ/mol lower. The largest fall in a barrier was 41 kJ/mol (13%). The reaction enthalpies moved by a mean of 0.1 kJ/mol (0.04%). That leaves out 1 whose repeat hadn't ended.", "products_less_reactants": {"enthalpy_at_298_K_kJ_per_mol": {"ωB97M-V": 437.8, "PBE0-D3(BJ)": 411.6, "r²SCAN-D4": 397.5, "ωB97M(2)": 441.0, "CCSD(T)": 435.9}, "agreement": "The 5 values agree on its sign. They span 44 kJ/mol, or 10% of ωB97M-V's.", "its_parts_kJ_per_mol": {"ωB97M-V electronic energy": 452.6, "spin–orbit shift": 0.0, "PBE0-D3(BJ) zero-point energy": -17.0, "heating to 298 K": 2.2}, "PBE0-D3(BJ)_entropy_at_298_K_J_per_mol_K": 176, "ωB97M-V_Gibbs_energy_at_1_bar_kJ_per_mol": {"298 K": 385, "500 K": 348, "700 K": 312}, "D3(BJ)_dispersion's_part_of_PBE0's_value_kJ_per_mol": 11.1}, "the_broken_bond_in_PBE0-D3(BJ)": {"ligand": "NHMe", "distances_Å": {"Si–N": 1.68}, "bond_order": 0.9, "relaxed_force_constant_N_per_m": 470, "ligand's_intrinsic_charge_e": -0.31, "ligand's_Bader_charge_e": -0.74, "electronic_energy_to_part_the_unrelaxed_fragments_kJ_per_mol": 434, "their_relaxation_afterwards_kJ_per_mol": {"the rest": -1, "the ligand": -8}}, "ceilings_on_the_rate": {"method": "A rough ceiling, as no path was searched: the equilibrium constant, times the rate at which the two products would rejoin if every collision of hard spheres 5 Å across did so, and at most kT/h. A barrier to rejoining, a change of spin or the need to line up makes the real rate lower, perhaps by powers of ten. It's the forward rate alone, in the high-pressure limit, so a small molecule at a reactor's pressure can be far slower, and a surface far faster. The rates aren't checked against measurements, and an error of 10 kJ/mol changes one 8-fold at 300 °C. The methods share their entropies, whose error can be tenfold too, and isn't in the spread.", "200 °C": {"log10_of_the_rate_per_s": {"ωB97M-V": -29.1, "PBE0-D3(BJ)": -26.2, "r²SCAN-D4": -24.7, "ωB97M(2)": -29.5, "CCSD(T)": -28.9}, "spread_across_methods_in_powers_of_ten": 4.8, "in_ωB97M-V": {"set_by": "the products' parting", "ΔH_kJ_per_mol": 437, "log10_of_the_prefactor_of_exp(−ΔH/RT)_per_s": 19.1}}, "300 °C": {"log10_of_the_rate_per_s": {"ωB97M-V": -20.7, "PBE0-D3(BJ)": -18.3, "r²SCAN-D4": -17.0, "ωB97M(2)": -21.0, "CCSD(T)": -20.5}, "spread_across_methods_in_powers_of_ten": 4.0, "in_ωB97M-V": {"set_by": "the products' parting", "ΔH_kJ_per_mol": 436, "log10_of_the_prefactor_of_exp(−ΔH/RT)_per_s": 19.0}}, "400 °C": {"log10_of_the_rate_per_s": {"ωB97M-V": -14.8, "PBE0-D3(BJ)": -12.7, "r²SCAN-D4": -11.6, "ωB97M(2)": -15.0, "CCSD(T)": -14.6}, "spread_across_methods_in_powers_of_ten": 3.4, "in_ωB97M-V": {"set_by": "the products' parting", "ΔH_kJ_per_mol": 435, "log10_of_the_prefactor_of_exp(−ΔH/RT)_per_s": 19.0}}}, "species": [{"species": "SiCl3(NHMe)", "name": "trichloro(methylamino)silane", "formula": "CH4Cl3NSi", "spin": "singlet", "starts_relaxed": {"by the learned potential": 16, "by DFT, until clearly higher": 1}, "in_PBE0-D3(BJ)": {"bonds_to_the_centre": [{"ligand": "Cl", "count": 2, "distances_Å": {"Si–Cl": 2.045}, "bond_order": 0.86, "relaxed_force_constant_N_per_m": 275, "ligand's_intrinsic_charge_e": -0.32}, {"ligand": "Cl", "count": 1, "distances_Å": {"Si–Cl": 2.032}, "bond_order": 0.9, "relaxed_force_constant_N_per_m": 296, "ligand's_intrinsic_charge_e": -0.3}, {"ligand": "NHMe", "count": 1, "distances_Å": {"Si–N": 1.68}, "bond_order": 0.9, "relaxed_force_constant_N_per_m": 470, "ligand's_intrinsic_charge_e": -0.31}], "angles_degrees": {"Cl–Si–Cl": [106, 108, 111], "Cl–Si–N": [108, 110, 114]}, "centre's_charge_e": {"intrinsic": 1.25, "Bader": 3.02}, "dipole_moment_D": 2.57, "highest_filled_level_eV": -7.68, "orbital_gap_eV": 7.25, "zero_point_energy_kJ_per_mol": 158.7, "entropy_at_298_K_J_per_mol_K": 389, "strongest_harmonic_infrared_bands_[cm⁻¹,km/mol]": [[588, 208], [620, 181], [837, 97], [1158, 111], [1407, 64]], "atoms_Å": "Si 0.000 0.000 0.000; Cl -1.607 -0.915 0.872; Cl -0.312 2.008 0.032; Cl 1.610 -0.493 1.145; C 0.559 -1.797 -2.038; N 0.262 -0.448 -1.597; H 1.093 -2.330 -1.250; H 1.210 -1.777 -2.913; H -0.340 -2.370 -2.282; H -0.080 0.172 -2.313"}}, {"species": "SiCl3", "name": "silicon trichloride", "formula": "Cl3Si", "spin": "doublet", "⟨S²⟩_in_ωB97M-V": 0.752, "starts_relaxed": {"by the learned potential": 16, "by DFT, until clearly higher": 3}, "in_PBE0-D3(BJ)": {"bonds_to_the_centre": [{"ligand": "Cl", "count": 3, "distances_Å": {"Si–Cl": 2.043}, "bond_order": 0.97, "relaxed_force_constant_N_per_m": 277, "ligand's_intrinsic_charge_e": -0.28}], "angles_degrees": {"Cl–Si–Cl": [109]}, "centre's_charge_e": {"intrinsic": 0.83, "Bader": 2.2}, "centre's_intrinsic_spin_population": 0.73, "dipole_moment_D": 0.56, "highest_filled_level_eV": -7.11, "orbital_gap_eV": 3.62, "zero_point_energy_kJ_per_mol": 13.2, "entropy_at_298_K_J_per_mol_K": 320, "strongest_harmonic_infrared_bands_[cm⁻¹,km/mol]": [[162, 2], [237, 5], [470, 19], [586, 336]], "atoms_Å": "Si 0.000 0.000 0.000; Cl 1.492 -1.090 -0.872; Cl 0.584 1.951 0.158; Cl -0.384 -0.747 1.862"}}, {"species": "NHMe", "name": "methylaminyl radical", "formula": "CH4N", "smiles": "C[NH]", "spin": "doublet", "⟨S²⟩_in_ωB97M-V": 0.754}], "run_times": ["search over shapes, conformers and spins, with the learned potential OrbMol-v2, 3 runs (4 to 10 atoms): 11 to 33 s each on 4 vCPUs (AMD EPYC).", "PBE0-D3(BJ) relaxations and vibrations, in the DFT code, 3 runs (4 to 10 atoms): 23 to 140 s each on 4 vCPUs (AMD EPYC).", "single points in four functionals, with PBE0's charges and bond orders, in the DFT code, 3 runs (4 to 10 atoms): 15 to 90 s each on 4 vCPUs (AMD EPYC).", "CCSD(T) in a triple-zeta basis, and MP2 in a quadruple-zeta one, in the DFT code (10 atoms): 48 s on 16 vCPUs (AMD EPYC).", "CCSD(T) in a triple-zeta basis, and MP2 in a quadruple-zeta one, in the DFT code (4 atoms): 19 s on 8 vCPUs (AMD EPYC).", "CCSD(T) in a triple-zeta basis, and MP2 in a quadruple-zeta one, in the DFT code (6 atoms): 11 s on 4 vCPUs (AMD EPYC).", "PBE0-D3(BJ) single points of the two unrelaxed fragments, in the DFT code (4 atoms): 9 s on 4 vCPUs (AMD EPYC)."]}